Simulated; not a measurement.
{"formula": "La3ScO6", "space_group": "R-3", "property": "Seebeck coefficient against doping and temperature", "of": {"carriers": "holes"}, "method": {"name": "Boltzmann equation at a constant relaxation time, on HSE06's bands with spin–orbit coupling, as our own script fitted them to its levels and r²SCAN's", "program": "The DFT code and BoltzTraP2 26.3.1", "known_error": "In our only tests with gaps over 1 eV in r²SCAN, on three oxides and TiCoSb, whose gaps reach 2.2 eV, it fell short of all 14 measured coefficients, typically by a third."}, "notes": ["BoltzTraP2 interpolated the bands from 80 k-points that symmetry leaves distinct, and misses further points near the edges by about 3 meV.", "Each mass is that of one parabolic band with as many holes and the same conductivity or Seebeck coefficient.", "The values without an axis are for grains of all orientations side by side.", "While one sign of carrier conducts, the coefficient depends on how the relaxation time changes with energy, and not on its length. The second set of values has scattering in proportion to the density of states, which in doped crystals missed measurements by more, nearly always falling short, and sometimes had the wrong sign.", "Doping only moves the Fermi level in the static crystal's bands, which is crude at 10²¹ per cm³. Phonon drag and polarons are left out, and whether the crystal can be so doped or so heated isn't calculated.", "The remaining notes are on the crystal's structure and ground state.", "The gap in r²SCAN is typically 20 to 30% too narrow, by our tests."], "caution": "Some of these results are doubtful; see the notes after them.", "structure": {"cell": {"a": 10.007, "c": 11.429}, "sites": [["La", "18f", 0.0406, 0.2668, 0.2045], ["Sc", "3a", 0, 0, 0], ["Sc", "3b", 0, 0, 0.5], ["O", "18f", 0.0272, 0.1815, 0.8865], ["O", "18f", 0.0308, 0.2025, 0.4056]], "relaxed_in": "r²SCAN", "starting_structure": "a calculated one from the Materials Project"}, "values": {"net_doping_per_cm3": [1e+18, 1e+19, 1e+20, 1e+21], "seebeck_coefficient_microvolt_per_K": {"300 K": [759, 560, 362, 169], "600 K": [825, 627, 429, 231], "900 K": [863, 664, 466, 268]}, "seebeck_coefficient_with_scattering_by_density_of_states_microvolt_per_K": {"300 K": [700, 502, 305, 122], "600 K": [798, 600, 402, 209], "900 K": [849, 651, 453, 257]}, "seebeck_coefficient_by_axis_microvolt_per_K": {"a": {"300 K": [758, 560, 362, 168], "600 K": [825, 627, 429, 232], "900 K": [866, 668, 470, 272]}, "c": {"300 K": [760, 561, 364, 170], "600 K": [825, 627, 428, 231], "900 K": [858, 659, 461, 262]}}, "conductivity_over_relaxation_time_1e18_per_ohm_m_s": {"300 K": [0.0036, 0.036, 0.35, 3.0], "600 K": [0.002, 0.02, 0.19, 1.8], "900 K": [0.0014, 0.014, 0.14, 1.3]}, "conductivity_over_relaxation_time_by_axis_1e18_per_ohm_m_s": {"a": {"300 K": [0.0032, 0.032, 0.32, 2.7], "600 K": [0.0018, 0.018, 0.17, 1.6], "900 K": [0.0013, 0.013, 0.13, 1.2]}, "c": {"300 K": [0.0042, 0.042, 0.42, 3.5], "600 K": [0.0023, 0.023, 0.23, 2.1], "900 K": [0.0017, 0.017, 0.17, 1.6]}}, "fermi_level_below_the_valence_band_top_eV": {"300 K": [-0.18, -0.12, -0.06, 0.01], "600 K": [-0.41, -0.29, -0.17, -0.05], "900 K": [-0.66, -0.48, -0.3, -0.12]}, "conductivity_mass_in_electron_masses": {"300 K": [7.9, 7.9, 8.0, 9.5], "600 K": [14, 14, 15, 16], "900 K": [20, 20, 20, 21]}, "seebeck_mass_in_electron_masses": {"300 K": [7.8, 7.8, 7.8, 7.3], "600 K": [6.5, 6.5, 6.5, 6.3], "900 K": [5.8, 5.8, 5.8, 5.7]}, "highest_power_factor_over_relaxation_time_1e10_W_per_m_K2_s": {"300 K": 8.6, "600 K": 9.6, "900 K": 9.6}, "doping_at_that_power_factor_per_cm3": {"300 K": 8e+20, "600 K": 1e+21, "900 K": 1e+21}, "seebeck_coefficient_at_that_power_factor_microvolt_per_K": {"300 K": 191, "600 K": 231, "900 K": 268}, "gap_of_these_bands_eV": 5.62}, "ground_state": {"method": "r²SCAN", "program": "dft", "energy_above_hull_meV_per_atom": 44, "magnetic_order": "none"}, "notes_on_the_results": {"notes": ["The holes are so heavy that they may hop rather than move in bands, which the calculation assumes.", "The bands are r²SCAN's, corrected by a fit to HSE06's own levels at 48 k-points. Near the edges the fit misses a point that is left out of it by about 7 meV, on average.", "The bands have a gap of 5.62 eV, against a gap of 4.51 eV in r²SCAN with spin–orbit coupling. HSE06 places f bands only roughly, so these results would be unreliable if the narrow f bands of La lay near a band edge, which this calculation doesn't tell.", "Within 0.3 eV of their top, the valence bands have maxima at Γ (one valley), at a point near k = (0.32, −0.2, 0.02) (one valley, 0.07 eV lower), at a point near k = (0, 0, 1.05) (2 valleys, 0.07 eV lower), at the zone-boundary point k = (0.5, 0.5, 0) (3 valleys, 0.14 eV lower) and further off at other points. Here k is in the reciprocal axes of the conventional cell. Valleys with a barrier of under 15 meV between them count as one.", "The highest power factor is sought among the dopings of 10¹⁷ to 10²¹ per cm³ that give the coefficient the carriers' own sign, and leave the Fermi level within 0.5 eV of the gap. At 600 and 900 K it is still rising at one of those limits.", "The remaining notes are on the crystal's structure and ground state.", "Learned potentials relaxed some other structures of this formula and put them higher, and DFT didn't calculate them, so one may still be lower."]}, "run_times": {"this_property": ["r²SCAN+SOC single point with band energies, 6 runs (20 atoms, 32 k-points): from 13 s (bands at 3 k-points) to 55 s (bands at 58 k-points) on 16 vCPUs (AMD EPYC), summing to 2.6 min.", "Gaussian-process model of a hybrid's correction to the bands, 4 runs: 1 to 3 s each on 4 vCPUs (AMD EPYC), summing to 8 s.", "HSE06+SOC single point with band energies, 7 runs (20 atoms, 3×3×3 k-mesh, bands at 6 k-points, light settings): 1.8 to 2.2 min each on 32 vCPUs (AMD EPYC), summing to 14 min.", "BoltzTraP2, band interpolation and Boltzmann transport (20 atoms, 26 bands, 80 irreducible k-points): 8 s on 4 vCPUs (AMD EPYC).", "BoltzTraP2, band interpolation and search for valleys (20 atoms, 26 bands, 80 irreducible k-points): 3 s on 4 vCPUs (AMD EPYC).", "Together these used 8.2 vCPU-hours."]}}